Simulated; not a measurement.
{"formula": "Sc3AsN", "space_group": "Cmcm", "property": "relaxed structure and formation energy", "method": {"name": "r²SCAN", "program": "dft", "known_error": "On compounds other than oxides and halides in our tests, it missed measured formation enthalpies by 0.06 eV per atom and volumes by 1.6% on average. Its competing phases and elements may have used any of our builds. Put on one zero, their energies agreed within 0.13 meV per atom in nine of ten, but about one magnetic run in fifty ended in another state."}, "notes": ["A learned potential took the relaxation's first steps, and DFT finished it. No distortion of lower symmetry was looked for, except any that an order of spins or orbitals brings, so the crystal may be unstable against one.", "The hull is built from a list of measured and predicted phases of these elements, in the same method. Most of those were relaxed by a learned potential and then loosely by DFT, which in a few left the potential's cell as it was.", "In our tests the cohesive energies of 22 transition metals missed by 0.4 eV per atom on average, and a compound carries its elements' errors in proportion.", "The states at the Fermi level are averaged over about 0.1 eV.", "A label such as Sc1 counts that element's sites, in the structure's order.", "The formation energy is relative to hcp Sc (ferromagnetic in r²SCAN, unlike the real metal; the moments lower that metal by about 40 meV per Sc atom), black As (not its usual form) and N₂ molecules.", "Our list of phases has no other structure of this formula, so none was compared."], "values": {"formation_energy_eV_per_atom": -1.502, "energy_above_hull_meV_per_atom": 42, "cohesive_energy_eV_per_atom": 5.45, "band_gap_eV": 0.0, "states_at_fermi_level_per_eV_per_atom": 0.62, "unenhanced_sommerfeld_coefficient_mJ_per_K2_per_mol_of_atoms": 1.46, "density_g_per_cm3": 4.52, "volume_Å3_per_atom": 16.45, "magnetic_order": "none", "dimensions_of_bonding": 3, "is_polar": false, "nearest_neighbours_Å": {"Sc–N": 2.2, "Sc–As": 2.76}, "neighbours": {"Sc1": "2 N at 2.20 Å (147° apart), 2 As at 2.76 Å and 10 Sc (4 at 3.16, 4 at 3.18 and 2 at 3.51 Å) [1 more As at 3.41 Å]", "Sc2": "2 N at 2.28 Å (101° apart), 3 As (2 at 2.81 and 1 at 2.88 Å) and 10 Sc at 2.91 to 3.51 Å", "As": "8 Sc (2 at 2.76, 4 at 2.81 and 2 at 2.88 Å)", "N": "6 Sc (2 at 2.20 and 4 at 2.28 Å)"}, "lowest_mixture_of_other_formulas": [{"formula": "Sc6N5", "space_group": "C2/m", "share_of_atoms": 0.44, "formation_energy_eV_per_atom": -2.002, "structure_is_from": "Alexandria"}, {"formula": "Sc5As3", "space_group": "Pnma", "share_of_atoms": 0.427, "formation_energy_eV_per_atom": -1.244, "structure_is_from": "the Materials Project"}, {"formula": "Sc7As3", "space_group": "I4/mcm", "share_of_atoms": 0.133, "formation_energy_eV_per_atom": -0.996, "structure_is_from": "the Materials Project"}], "energy_above_that_mixture_meV_per_atom": 42}, "structure": {"cell": {"a": 3.511, "b": 11.085, "c": 8.454}, "sites": [["Sc", "4c", 0, 0.0557, 0.25], ["Sc", "8f", 0, 0.3744, 0.0506], ["As", "4c", 0, 0.7482, 0.25], ["N", "4a", 0, 0, 0]], "relaxed_in": "r²SCAN", "before_relaxation": {"source": "a calculated one, made by putting other elements into a structure from the Materials Project or the Crystallography Open Database and relaxing it with the learned potential PET-OMat", "space_group": "Cmcm", "cell": {"a": 3.53, "b": 11.148, "c": 8.46}, "sites": [["Sc", "4c", 0, 0.0571, 0.25], ["Sc", "8f", 0, 0.3742, 0.0517], ["As", "4c", 0, 0.7474, 0.25], ["N", "4a", 0, 0, 0]]}}, "notes_on_the_results": {"notes": ["Through its 2 As and 2 N, Sc1 shares edges with 6 Sc, and corners with 12 Sc (Sc–N/As–Sc 79 to 180°). Through its 3 As and 2 N, Sc2 shares edges with 9 Sc, and corners with 13 Sc (Sc–N/As–Sc 89 to 180°).", "No lower state came from starting with parallel or opposed spins. The first, coarse run had moments, which died in the relaxation."]}, "run_times": {"relaxation_and_ground_state": ["The learned potential PET-MAD, first guess at the structure, which DFT may not use (10 atoms): 14 s on 4 vCPUs (AMD EPYC).", "r²SCAN single point, 10 runs: from 12 s (10 atoms, 81 k-points, spin-polarised) to 75 s (20 atoms, 120 k-points, spin-polarised, light settings) on 4 vCPUs, summing to 6.0 min.", "r²SCAN single point (10 atoms, 240 k-points, spin-polarised, light settings): 9 s on 16 vCPUs (AMD EPYC).", "r²SCAN relaxation (10 atoms, 288 k-points, spin-polarised, 6 steps): 77 s on 4 vCPUs (Intel Xeon 6975P-C).", "r²SCAN relaxation (10 atoms, 288 k-points, spin-polarised, 6 steps): 34 s on 16 vCPUs (AMD EPYC).", "r²SCAN single point with band energies (10 atoms, 288 k-points, bands at 238 k-points): 16 s on 4 vCPUs (AMD EPYC 9R45).", "Together these used 43 vCPU-minutes."]}}